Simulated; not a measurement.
{"formula": "SrPtZn2", "space_group": "R-3m", "property": "optical response and colour of a metal", "method": {"name": "r²SCAN", "program": "dft", "known_error": "In our tests on 21 metals, its reflectance near 633 nm missed the measured one by 4 percentage points in the median, but by 19 to 28 in copper, TiN and AuAl₂, and in an earlier test by 38 in VN."}, "notes": ["The spectrum is that of independent particles, without local fields or spin–orbit coupling. The free electrons' damping isn't calculated, but taken as 0.1 eV. The transitions between bands are smeared by 0.1 eV, and their lifetimes, which would smooth peaks and dips, are left out.", "A reflectance is a flat surface's at normal incidence, and the colour is that of its mirror reflection in daylight. They and ε are means over polarisations. The film is free-standing and has that mean ε, and the sunlight is AM1.5G. The sphere is far smaller than the wavelength, and a value for a range is a mean over photon energy.", "The lowest plasmon is taken as the first energy at which ε₁ rises through zero with an ε₂ under 2, or under 5 if that zero is sharp. The strongest peak of energy loss can lie far higher."], "caution": "The crystal's structure or ground state is in some doubt; see the notes after the results.", "values": {"unscreened_plasma_energy_of_free_electrons_eV": 5.34, "least_unscreened_plasma_energy_over_polarisations_eV": 2.62, "polarisation_of_plasmon_and_onset": "across c", "lowest_plasmon_eV": 4.34, "interband_onset_eV": null, "width_of_clear_window_above_plasmon_eV": 0.0, "reflectance_percent": {"450 nm": 47, "550 nm": 61, "633 nm": 65, "650 nm": 66}, "permittivity_at_633_nm": {"ε1": -8.5, "ε2": 11}, "interband_ε2": {"0.5 eV": 31, "0.75 eV": 31, "1 eV": 27, "1.25 eV": 20, "1.5 eV": 13, "2 eV": 9.9, "3 eV": 6.5, "5 eV": 4.4}, "plasmonic_quality_−ε1/ε2_at_633_nm": 0.8, "colour_CIELAB": {"L*": 82, "a*": -1, "b*": 13, "C*": 13}, "sunlight_absorbed_by_an_opaque_piece_percent": 38, "daylight_through_a_10_nm_film_percent": 45, "width_of_hyperbolic_range_eV": 0.0, "absorption_of_a_small_sphere_in_water_um2_per_um3": {"400 to 700 nm": 29, "700 to 1350 nm": 4.5}, "mean_interband_ε2_from_800_to_2500_nm": 25}, "structure": {"cell": {"a": 4.355, "c": 16.055}, "sites": [["Sr", "3a", 0, 0, 0], ["Pt", "3b", 0, 0, 0.5], ["Zn", "6c", 0, 0, 0.1971]], "relaxed_in": "r²SCAN", "starting_structure": "a calculated one from the Alexandria database"}, "ground_state": {"method": "r²SCAN", "program": "dft", "energy_above_hull_meV_per_atom": 26, "magnetic_order": "none"}, "notes_on_the_results": {"notes": ["The free electrons' plasma energy is 5.34 eV (6.3 across c and 2.6 along c). The plasmon is given for light polarised across c, where the crystal conducts best. With the transitions between bands, the lowest plasmon lies at 4.34 eV, where that polarisation's ε₁ rises through zero and ε₂, with the free electrons' part, is 3.0. With such a loss a zero counts only if its width is under a fifth of its energy, and this one's width is 0.81 eV. By axis, the lowest plasmons are: 4.34 eV across c and none under 8 eV (a zero at 0.65 eV is too damped) along c.", "Up to 8 eV, the mean ε₂ of the transitions between bands has local peaks of 6.6 at 3.1 eV, 4.7 at 4.7 eV and 5.8 at 6.0 eV. For light polarised across c, the ε₂ of the transitions between bands is already over 1 at 0.3 eV, the lowest energy that is looked at, so no onset is given. It is over 1 at the plasmon, so no clear window, in which it would stay under 1, opens there.", "At 633 nm, by axis, ε is −13 + 9.5i across c and 0.68 + 13i along c. Depending on the polarisation, it reflects 75% across c and 45% along c, a contrast of 30 points.", "Between 0.5 and 5 eV, a small sphere of it in water absorbs with its most prominent peak at 4.03 eV, where its cross-section for each volume is 87 μm² per μm³ and ε is −2.2 + 3.3i for the polarisation that absorbs most. The sphere's plasmon needs ε₁ near −3.5 and a small ε₂.", "From 2.24 eV to 4.33 eV, ε₁ is negative for one polarisation and positive for another, and that is the widest of several such stretches. But to count as hyperbolic it has to be larger in size than ε₂ in both, and no such range is 0.05 eV wide. Within that stretch it comes nearest at 2.76 eV, where ε is −4.0 + 4.2i across c and 4.7 + 5.5i along c.", "The remaining notes are on the crystal's structure and ground state.", "The crystal lies 26 meV per atom above another structure of this formula, one built by analogy with a form of CaPtZn₂, in space group Pnma."]}, "run_times": {"this_property": ["r²SCAN single point with independent-particle optics (4 atoms, 700 k-points, 175-point k-mesh for the optics, 63 bands, k·p interpolation between the k-points): 55 s on 4 vCPUs (Intel Xeon)."]}}